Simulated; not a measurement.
{"formula": "EuAuP", "space_group": "P6_3/mmc", "property": "electric field gradients and quadrupole couplings", "method": {"name": "r²SCAN", "program": "dft", "known_error": "These runs use the DFT code's usual PAW data, as the ground state did."}, "notes": ["The gradients are for atoms at rest. Vzz is the tensor's principal value of largest size. A coupling is the size of eQVzz/h, for the isotope's tabulated quadrupole moment Q (Stone, IAEA, INDC(NDS)-0833, 2021).", "Spin–orbit coupling is left out, which can move the gradients at and beside Eu and Au. In our tests it moved some heavy elements' by next to nothing, and Bi's in Bi₂Se₃ by over half.", "We haven't compared a gradient at Eu with measurement, so the known error doesn't cover it.", "The gradients are those of the magnetic state, whose order, uneven filling of the orbitals or slight distortion can give a site a gradient or an asymmetry that the structure's symmetry forbids. Where it makes a site's atoms differ, the largest is given. An NQR line leaves out the hyperfine field of that order, which would split it.", "The remaining notes are on the crystal's structure and ground state.", "r²SCAN puts Eu's filled 4f levels too high, which narrows the gap of a compound of divalent Eu or closes it, and its volume can be 5% too small.", "r²SCAN can choose the wrong magnetic order in a metal."], "caution": "Some of these results are doubtful; see the notes after them.", "values": {"sites": {"Eu": {"Vzz_1e21_V_per_m2": -1.8, "asymmetry": 0.0, "isotope": "151Eu", "quadrupole_coupling_size_MHz": 39.4, "highest_NQR_line_MHz": 11.8}, "Au": {"Vzz_1e21_V_per_m2": 45.0, "asymmetry": 0.0, "Vzz_axis": "along c", "isotope": "197Au", "quadrupole_coupling_size_MHz": 595, "highest_NQR_line_MHz": 298}, "P": {"Vzz_1e21_V_per_m2": -6.44, "asymmetry": 0.0}}}, "structure": {"cell": {"a": 4.292, "c": 8.288}, "sites": [["Eu", "2a", 0, 0, 0], ["Au", "2c", "1/3", "2/3", 0.25], ["P", "2d", "1/3", "2/3", 0.75]], "relaxed_in": "r²SCAN", "starting_structure": "a measured one from the Crystallography Open Database"}, "ground_state": {"method": "r²SCAN", "program": "dft", "energy_above_hull_meV_per_atom": 0, "magnetic_order": "ferromagnetic"}, "notes_on_the_results": {"notes": ["By Löwdin's projections in the DFT code, Au's d orbitals hold 9.57 electrons, and dxy + dx²−y² − (dxz + dyz)/2 − dz² is −0.05, with z along the axis of Vzz. These counts move charge from anions to cations, so they compare only between sites with like neighbours, and to about 0.03 electron. A positive imbalance makes Vzz more positive, but uneven p orbitals, which aren't counted, often outweigh it.", "The gradient at Au is less sure than the known error says. Those of linear gold(I) were 11 to 38% too small, and those of square-planar gold(III) up to 1.9 mm/s off, most of all where the measured one is near zero.", "At Eu and P, a coarser mesh of k-points may change the gradient by up to a quarter, or by 0.04 × 10²¹ V/m² where it is small."]}, "run_times": {"this_property": ["r²SCAN single point with electric field gradients (6 atoms, 3,610 k-points, spin-polarised): 4.3 min on 4 vCPUs (Intel Xeon).", "r²SCAN single point with electric field gradients on a coarser k-mesh as a check (6 atoms, 1,800 k-points, spin-polarised): 1.7 min on 4 vCPUs (Intel Xeon).", "r²SCAN single point (6 atoms, 864 k-points, spin-polarised): 46 s on 4 vCPUs (AMD EPYC).", "Together these used 27 vCPU-minutes."]}}